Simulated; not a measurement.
{"formula": "Cs2MgF4", "space_group": "I4/mmm", "property": "refractive index and optical absorption", "method": {"name": "r²SCAN by independent particles, moved to HSE06's gap, without excitons, local fields, phonons or spin–orbit coupling", "program": "dft", "known_error": "In our tests on 54 crystals with direct gaps over 1.2 eV, it missed the refractive index measured below the gap by 3% on average, while Abbe numbers were about a quarter too high, and absorption near the edge was often only half the measured."}, "notes": ["The onsets rest on HSE06's gap, which is too narrow in such halides, and leave out excitons, which lower a real edge and so take back part of that error. In our tests on five, that gap lay from 1.5 eV under the measured edge of absorption to 0.3 above it.", "The remaining notes are on the crystal's structure and ground state.", "The gap of a halide in r²SCAN is typically 25 to 35% too narrow, by our tests."], "values": {"refractive_index_at_long_wavelengths": 1.53, "electronic_permittivity": 2.33, "refractive_index_at_589_nm": 1.53, "birefringence_at_long_wavelengths": 0.003, "birefringence_at_589_nm": 0.003, "abbe_number": 86, "onset_of_direct_absorption_at_1_per_μm_eV": 8.62, "onset_above_band_gap_eV": 0.17, "onset_of_direct_absorption_at_10_per_μm_eV": 9.19, "direct_absorption_at_589_nm_per_μm": 0, "efficiency_of_an_ideal_solar_cell_0.5_μm_thick_by_direct_absorption_percent": 0.0}, "structure": {"cell": {"a": 4.182, "c": 14.724}, "sites": [["Cs", "4e", 0, 0, 0.3498], ["Mg", "2a", 0, 0, 0], ["F", "4c", 0, 0.5, 0], ["F", "4e", 0, 0, 0.1338]], "relaxed_in": "r²SCAN", "starting_structure": "a calculated one, made by putting other elements into a structure from the Materials Project or the Crystallography Open Database and relaxing it with the learned potential PET-OMat"}, "ground_state": {"method": "r²SCAN", "program": "dft", "energy_above_hull_meV_per_atom": 3, "magnetic_order": "none"}, "notes_on_the_results": {"notes": ["Every transition is moved up by 1.12 eV, which makes the least direct gap 8.60 eV, as in HSE06. The band gap in HSE06 is 8.45 eV, and without phonons nothing is absorbed between the two.", "The transition across r²SCAN's least direct gap, at Γ, is allowed: its Kane energy 2|p|²/m is 4.69 eV, as a mean over polarisations (7.0 across c and 0.00 along c). That is summed over the 2 transitions within about 0.03 eV of the lowest. Another strong transition lies only 0.15 eV higher, and isn't counted.", "Some polarisation reaches 1 per μm at 8.61 eV, and at 8.70 eV all of them do, a spread of 0.09 eV. By axis, it is first reached at 8.61 eV across c and 8.70 eV along c.", "Up to 16 eV, the mean ε₂, smoothed by 0.1 eV, has peaks of 1.2 at 9.9 eV and 4.8 at 14.2 eV."]}, "run_times": {"this_property": ["HSE06 single point with band energies (7 atoms, 75 k-points, bands at 6 k-points): 12 s on 16 vCPUs (AMD EPYC).", "r²SCAN single point with independent-particle optics (7 atoms, 147 k-points, 58 bands, k·p interpolation between the k-points): 13 s on 4 vCPUs (AMD EPYC).", "r²SCAN single point with independent-particle optics (7 atoms, 147 k-points, 1 k-point for the optics, 19 empty bands): 5 s on 4 vCPUs (AMD EPYC).", "Together these used 4.4 vCPU-minutes."]}}